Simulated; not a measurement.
{"material": "amorphous Al₀.₈Si₀.₂O₁.₆ on Si", "family": "amorphous insulators on silicon, germanium and other cubic channels", "design": {"channel": "Si", "host": "Al", "guest": "Si", "share": 0.2, "nitrogen": 0}, "what": "band alignment of amorphous Al₀.₈Si₀.₂O₁.₆ and Si(001), as the mean of 10 stacks", "method": "A stack is periodic, with two abrupt interfaces on Si(001), and has no native oxide, interlayer or hydrogen. No fixed charge is added. The insulator has just enough extra anions to take the electrons of the faces' cut bonds. The insulator was melted and quenched between the faces by the learned potential PET-MAD, with every mass set to 25 u, under restraints that keep the channel whole, its back bonds free of anions, the anions apart and the film unpolarised. Then r²SCAN relaxed it for up to about eight steps at one k-point, with the channel's inner planes held, and lined up the two sides by the potentials at their atoms. The insulator's edges are medians over 6 cells of the glass alone, which PET-MAD quenched and r²SCAN relaxed. They are from PBE0 with 1/ε∞ of exact exchange, in one snapshot of PET-MAD's zero-point and 300 K vibrations. The channel's edges are HSE06's at r²SCAN's lattice, with the valence edge raised as spin–orbit coupling raises r²SCAN's. The code is our DFT code, but for the channel's lattice and spin–orbit shift and the glass's ε∞, which are VASP's. VASP is version 6.6.1, in our patched build r9 for the channel, and our patched build r10 for the permittivity. Stacks and cells of the glass are tested by their structures, with limits of our own, and those that fail are left out of the means. A stack fails if no chain of bonds leads through its insulator, if it holds a molecule of N₂, or if it partly crystallised. A cell of the glass fails for either of the last two reasons, and also counts as partly crystallised if neighbouring cations' bond-order vectors q₆ overlap by over 0.5 on average. One with a bond between two anions is also run in r²SCAN on 2×2×2 k-points, and fails unless it has a gap of at least 0.5 eV there. Any that fail several tests are counted under only one. The method's own check against measurements was made without these tests. PET-MAD gives forces in two ways, as the gradient of its energy and by a quicker direct prediction, which needn't agree with it. The glass alone was quenched with the gradient. The stacks, and the glasses in the method's own check against measurements, were quenched with the direct forces. On average, the middles of the stacks' films are 100% as dense as the glass. The optical permittivity is from r²SCAN in VASP.", "check_against_measurements": {"summary": "This method failed its check, against internal photoemission from one group on 12 channels and photoemission from seven groups on silicon. Between channels, a change in the insulator's conduction edge over the channel's valence edge was 0.68 eV off (root mean square), where 0.5 was allowed and predicting no change gives 0.70. A change of insulator was 0.69 eV off for electrons, against 0.64, and 0.87 for holes, against 0.92. Without silica, both were about twice as far off as predicting no change. Against internal photoemission, the conduction edges of insulators other than silica lay 0.5 eV too low on silicon, on average, and 0.5 eV too high on germanium. Barriers for holes were 0.7 eV too high on average, and Al₂O₃'s and HfO₂'s on silicon 0.9 to 2.3 eV too high. Nine of the alloy channels weren't compared, SiGe among them. The channel's gap, which the barrier for electrons subtracts, is unchecked, as are the density, the permittivity and the bonds.", "properties": {}}, "caveats": ["The potential feels no long-range field, and it sets where the ions near the interface end up, and so the interface's dipole. Melting eight pairs again in r²SCAN moved their mean barriers by up to 0.7 eV, and the standard errors leave that out.", "A stack has a gap if r²SCAN gives it over 0.3 eV at its one k-point. The others are averaged in, and the mean is unsound if they are the majority.", "By our own rule, a cell is partly crystallised if its cations' strongest Bragg peak is over half a perfect crystal's. Glassy ones have 0.15 to 0.4 of it, and some lie between.", "The hybrid's gaps of these glasses can miss those of real films by about 2 eV either way. Silica's is 9.9 eV against a measured 8.9 (Afanas'ev and Stesmans, 2000)."], "why_null": "On silicon, melts by this potential put the conduction edges of Al₂O₃, AlN and ZrO₂ 0.9 to 1.7 eV below those from internal photoemission, so such melts' barriers are left null where the cations are mostly Al or mostly Zr.", "against_photoemission": "This very pair wasn't compared. In the check's Al₂O₃ on Si, the insulator's conduction edge over the channel's valence edge is 1.37 eV below the median of 4 series of measurements (whose values span 0.6 eV), and the barrier for holes is 1.87 eV above the median of 6 series of measurements (whose values span 1.0 eV). This design may miss by another amount.", "percent_of_stacks_with_a_gap": 90.0, "channel_gap_ev": 1.117, "values": {"electron_barrier_ev": null, "hole_barrier_ev": null, "insulator_gap_ev": 7.628, "density_g_cm3": 2.727, "optical_permittivity": 2.516}, "standard_errors_of_sampling": {"electron_barrier_ev": null, "hole_barrier_ev": null, "insulator_gap_ev": 0.131, "density_g_cm3": 0.064, "optical_permittivity": 0.04}, "standard_deviation_between_stacks_ev": 0.646, "with_the_glass_edges_from": {"r2scan": {"electron_barrier_ev": null, "hole_barrier_ev": null}, "hse06": {"electron_barrier_ev": null, "hole_barrier_ev": null}, "dielectric_dependent_pbe0_at_rest": {"electron_barrier_ev": null, "hole_barrier_ev": null}}, "tests_of_the_structures": {"stacks": {"calculated": 10, "passed": 10}, "cells_of_the_glass": {"calculated": 6, "passed": 6}}, "definitions": "The barrier for holes is the channel's valence edge less the insulator's, and that for electrons is the insulator's conduction edge less the channel's. By our own rule, the glass's valence edge passes over one filled level for every 20 anions, which in oxides usually puts it 0.2 to 0.7 eV under the highest, and with nitrogen can put it further. Its conduction edge passes over up to as many empty levels that are spread over fewer than ten atoms.", "run_times": ["r²SCAN and HSE06 on the channel's crystal in our DFT code (8 atoms): 26 s on 16 vCPUs (Intel Xeon).", "melt and quench of the insulator on the channel with PET-MAD, 10 runs (234 atoms): 831 to 1,575 s each on 16 vCPUs (AMD EPYC, Intel Xeon).", "r²SCAN relaxation of the stack in our DFT code, 10 runs (234 atoms): 92 to 159 s each on 16 vCPUs (AMD EPYC, Intel Xeon).", "melt, quench and vibrations of the glass with PET-MAD, on its energy's gradient, 6 runs (117 atoms): 5,749 to 5,872 s each on 4 vCPUs (AMD EPYC).", "r²SCAN relaxation of the glass in our DFT code, 6 runs (117 atoms): 71 to 146 s each on 16 vCPUs (AMD EPYC).", "levels of the glass in our DFT code, once with HSE06 and twice with dielectric-dependent PBE0, 6 runs (117 atoms): 137 to 496 s each on 16 vCPUs (AMD EPYC, Intel Xeon)."]}